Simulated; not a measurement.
{"formula": "RbAg2VCl8", "space_group": "P-1", "property": "refractive index and optical absorption", "method": {"name": "r²SCAN+rVV10 by independent particles, moved to HSE06's gap, without excitons, local fields, phonons or spin–orbit coupling", "program": "dft", "known_error": "We have no test on magnets, and in our tests on 54 other crystals with direct gaps over 1.2 eV, it missed the refractive index measured below the gap by 3% on average."}, "notes": ["HSE06 can hold up moments and open a false gap in a compound that is really a metal, as many with one d electron or a mixed valence are.", "The onsets share the error of HSE06's gap. In our tests on 44 magnetic insulators of 3d metals, HSE06 missed the measured gap, mostly an edge of absorption, by 0.7 eV on average, and was usually too wide.", "The remaining notes are on the crystal's structure and ground state.", "Without a U, the gap in r²SCAN+rVV10 of a compound with moments on an open d shell can be several times too narrow.", "r²SCAN+rVV10 can choose the wrong magnetic order, or give one to a crystal that really has none."], "caution": "Some of these results are doubtful; see the notes after them.", "values": {"refractive_index_at_long_wavelengths": 3.56, "electronic_permittivity": 12.7, "refractive_index_at_589_nm": 1.84, "refractive_index_at_589_nm_by_polarisation": {"at 28° from b": 0.83, "at 33° from a": 1.99, "at 54° from c": 2.38}, "birefringence_at_long_wavelengths": 2.761, "birefringence_at_589_nm": 1.546, "abbe_number": null, "onset_of_direct_absorption_at_1_per_μm_eV": 0.71, "onset_above_band_gap_eV": 0.05, "onset_of_direct_absorption_at_10_per_μm_eV": 0.72, "direct_absorption_at_589_nm_per_μm": 11, "efficiency_of_an_ideal_solar_cell_0.5_μm_thick_by_direct_absorption_percent": 21.3}, "structure": {"cell": {"a": 6.351, "b": 6.135, "c": 7.743, "alpha": 76.53, "beta": 86.04, "gamma": 87.57}, "sites": [["Rb", "1a", 0, 0, 0], ["Ag", "2i", 0.4672, 0.509, 0.7639], ["V", "1g", 0, 0.5, 0.5], ["Cl", "2i", 0.0147, 0.5558, 0.7857], ["Cl", "2i", 0.1746, 0.8178, 0.3934], ["Cl", "2i", 0.3229, 0.2905, 0.5372], ["Cl", "2i", 0.493, 0.2119, 0.0561]], "relaxed_in": "r²SCAN+rVV10", "starting_structure": "a calculated one from the Alexandria database"}, "ground_state": {"method": "r²SCAN+rVV10", "program": "dft", "energy_above_hull_meV_per_atom": 50, "magnetic_order": "antiferromagnetic"}, "notes_on_the_results": {"notes": ["Every transition is moved up by 0.45 eV, which makes the least direct gap 0.71 eV, as in HSE06. The band gap in HSE06 is 0.66 eV, and without phonons nothing is absorbed between the two.", "The transition across r²SCAN+rVV10's least direct gap is weak: its Kane energy 2|p|²/m is 0.26 eV, as a mean over polarisations. No transition at that point up to 3.0 eV higher has a mean Kane energy of 1 eV. But absorption is strong just above that gap, so the transition across the least direct gap doesn't describe the edge.", "Some polarisation reaches 1 per μm at 0.71 eV, and at 0.90 eV all of them do, a spread of 0.19 eV. The first polarisation lies at 19° from b and the last at 3° from a, 89° apart.", "Up to 8 eV, the mean ε₂, smoothed by 0.1 eV, has peaks of 27 at 0.8 eV, 2.3 at 2.4 eV, 2.3 at 4.7 eV and 2.1 at 6.7 eV.", "Light of 589 nm lies above the direct gap, so the index there is the real part of a complex one, which we haven't tested and which can change fast with the wavelength. The mean index doesn't rise from 656 nm to 486, where it is 1.91 and 1.71, so it has no Abbe number.", "Sunlight (AM1.5G) offers 61.1 mA/cm² above the band gap of 0.66 eV, of which a film 500 nm thick on a mirror, with no reflection at its front, absorbs 59.9 by direct transitions. With only the radiative loss of a perfect absorber with that gap, a film's efficiency would be 21.3%. That is as uncertain as the absorption near the edge.", "The shift exceeds the gap that it corrects, so the strength of the absorption near the edge is uncertain. Where that absorption is strong, the index is uncertain too, even at long wavelengths. In a magnet one shift for all transitions is crude, and those within an ion's own shell, which colour many such crystals, are missing.", "The remaining notes are on the crystal's structure and ground state.", "The crystal's relaxation moved far from the starting structure."]}, "run_times": {"this_property": ["HSE06 single point with band energies, 4 runs (24 atoms, 18 k-points, spin-polarised): from 1.7 min (bands at 15 k-points) to 1.8 min (bands at 10 k-points) on 32 vCPUs (Intel Xeon), summing to 7.0 min.", "PBEsol+U single point, 6 runs (24 atoms, 6 k-points, spin-polarised): 20 to 21 s each on 4 vCPUs (Intel Xeon), summing to 2.1 min.", "PBEsol+U search for the lowest filling of the orbitals (24 atoms, 6 k-points, spin-polarised, light settings): 2.7 min on 4 vCPUs (Intel Xeon).", "r²SCAN+rVV10 single point with independent-particle optics (24 atoms, 192 k-points, 233 bands, k·p interpolation between the k-points, spin-polarised): 3.2 min on 16 vCPUs (AMD EPYC).", "r²SCAN+rVV10 single point with independent-particle optics (24 atoms, 192 k-points, 1 k-point for the optics, 40 empty bands, spin-polarised): 16 min on 16 vCPUs (Intel Xeon).", "Together these used 9.1 vCPU-hours."]}}